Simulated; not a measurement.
{"material": "amorphous Si₇₃Sc₂₀Ta₇ oxide", "family": "silicate, aluminate and oxynitride glasses", "design": {"Al": 0, "Mg": 0, "Sr": 0, "La": 0, "Y": 0, "Sc": 20, "Ta": 7, "Ti": 0, "nitrogen": 0}, "nominal_atomic_percent": {"Si": 24.87, "Sc": 6.81, "Ta": 2.38, "O": 65.93}, "method": "A learned potential (a NEP fitted to r²SCAN) cooled 16 melts of about 400 atoms from 3963 K at 7 K/ps in LAMMPS. Anions were kept from pairing in the melts, and any percentage of N in the name is of the anions. The densities and neighbours are the potential's, at 300 K, over the 16 that stayed amorphous. The mean coordination counts the anions around a cation, which lie within 2.75 Å of Sc, 2.1 Å of Si and 2.6 Å of Ta. The neighbours are counted in the same way. The rest are means over small cells, which the potential quenched faster. r²SCAN in the DFT code relaxed the atoms without spin, in a cell whose volume the potential had set, and HSE06 was run on the result. A gap lies between a cell's highest filled and lowest empty levels at Γ, so tail and defect states count. The formation energy is from the elements' crystals and O₂ and N₂ molecules, with no correction. The quench is many orders of magnitude faster than any real melt's, and the glass has no hydrogen or pores, so a deposited film may be denser or lighter. This composition may crystallise or unmix when it is really melted.", "check_against_measurements": {"summary": "This method's density was compared with 56 measurements on bulk silicate, aluminate and oxynitride glasses, of which 23 were new after the potential's last refit. It was 4% low on average and 11% low at worst, in the only glass with Ta, and a change between two glasses was off by 3.7% (root mean square). Only one glass had Ti, and every one with nitrogen also had Mg, Sr, Sc, Y or La. The number density is the same quantity over the known mean mass, so it has the same errors. No deposited film was compared, and nor was any gap, formation energy or coordination number.", "properties": {"density": {"bar": "met", "least_change_taken_as_resolved": "8%"}, "number density": {"bar": "met", "least_change_taken_as_resolved": "8%"}}}, "density_g_per_cm3": {"mean": 2.763, "standard_error": 0.019}, "atoms_per_nm3": {"mean": 66.835, "standard_error": 0.447}, "mean_coordination": {"mean": 4.332, "standard_error": 0.011}, "formation_energy_ev_per_atom": {"mean": -3.038, "standard_error": 0.004}, "r2scan_gap_ev": {"mean": 4.132, "standard_error": 0.083}, "hse06_gap_ev": {"mean": 5.356, "standard_error": 0.107}, "each_glass_density_g_per_cm3": [2.856, 2.584, 2.781, 2.744, 2.85, 2.807, 2.661, 2.727, 2.842, 2.784, 2.795, 2.697, 2.793, 2.713, 2.735, 2.837], "neighbours": {"Sc": {"O": {"number": 5.243, "distance_angstrom": 2.135}}, "Si": {"O": {"number": 4.002, "distance_angstrom": 1.627}}, "Ta": {"O": {"number": 5.184, "distance_angstrom": 1.962}}}, "small_cells": {"asked": 6, "relaxed": 6, "with_hse06": 6, "whose_relaxation_ended_early": 0, "with_crystalline_order": 0}, "run_times": ["a learned potential's quench at 7 K/ps in LAMMPS, 4 melts to a run, 4 runs (399 to 402 atoms): 4,082 to 4,164 s each on 4 vCPUs (Intel Xeon).", "a learned potential's quench of 6 small cells in LAMMPS (82 atoms): 218 s on 4 vCPUs (AMD EPYC).", "r²SCAN relaxation, 6 runs (77 to 82 atoms): 35 to 86 s each on 16 vCPUs (AMD EPYC, Intel Xeon).", "r²SCAN single point, 6 runs (77 to 82 atoms): 6 to 12 s each on 16 vCPUs (AMD EPYC, Intel Xeon).", "HSE06 single point, 6 runs (77 to 82 atoms): 13 to 29 s each on 16 vCPUs (AMD EPYC, Intel Xeon)."]}